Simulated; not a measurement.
{"formula": "Zn3MnO4", "space_group": "Pmn2_1", "property": "effective masses", "method": {"name": "r²SCAN+U without spin–orbit coupling or phonons, as the bare bands' conductivity masses, averaged over each edge's carriers at 300 K", "program": "The DFT code and BoltzTraP2 26.3.1", "known_error": "We have no test on magnets, whose masses depend strongly on the functional and the U."}, "notes": ["A carrier's mass is the harmonic mean over directions.", "The distance to the next band is the least at one k-point, among the states within 0.1 eV of the edge.", "A density-of-states mass is that of one band with both spins which would hold as many carriers.", "The moments are held in their order, which a real crystal may have lost at 300 K. Another order, even of nearly the same energy, can halve or double a heavy mass.", "These masses can depend strongly on the U, and with the same U two codes differed by a quarter in one of our tests. Real carriers in such a crystal may hop as small polarons, which are left out.", "The remaining notes are on the crystal's structure and ground state.", "In our tests on oxides of divalent Mn or Ni, the gap in r²SCAN with a U was mostly too narrow, by up to 1.8 eV.", "r²SCAN+U can choose the wrong magnetic order, or give one to a crystal that really has none."], "caution": "Some of these results are doubtful; see the notes after them.", "values": {"electron_mass_mₑ": 0.17, "electron_masses_by_direction_mₑ": {"along a": 0.17, "along b": 0.17, "along c": 0.18}, "electron_density_of_states_mass_mₑ": 0.1, "effective_density_of_conduction_states_at_300_K_per_cm3": 8.2e+17, "conduction_bottom_at": "Γ", "distance_to_the_next_conduction_band_of_its_spin_eV": 4.44, "distance_to_the_conduction_bottom_of_the_other_spin_eV": 0.37, "hole_mass_mₑ": 1.9, "hole_masses_by_direction_mₑ": {"along a": 1.1, "along b": 2.5, "along c": 3.6}, "hole_density_of_states_mass_mₑ": 1.5, "effective_density_of_valence_states_at_300_K_per_cm3": 4.5e+19, "valence_top_at": "Γ", "distance_to_the_next_valence_band_of_its_spin_eV": 0.0, "distance_to_the_valence_top_of_the_other_spin_eV": 1.16}, "structure": {"cell": {"a": 6.547, "b": 5.672, "c": 5.264}, "sites": [["Zn", "2a", 0, 0.1719, 0], ["Zn", "4b", 0.2494, 0.665, 0.0007], ["Mn", "2a", 0, 0.8353, 0.5005], ["O", "2a", 0, 0.1793, 0.6243], ["O", "2a", 0, 0.8371, 0.1067], ["O", "4b", 0.2434, 0.3379, 0.1253]], "relaxed_in": "r²SCAN+U (U = 1.7 eV on Mn)", "starting_structure": "a calculated one from the Alexandria database"}, "ground_state": {"method": "r²SCAN+U", "program": "dft", "energy_above_hull_meV_per_atom": 12, "magnetic_order": "ferromagnetic", "kind_of_order_is_decided_in_this_method": false}, "notes_on_the_results": {"notes": ["The gap of these bands, 0.55 eV, is well under HSE06's, 1.62, so a light band's mass is probably too light.", "The real crystal may be a metal, without these band edges.", "The remaining notes are on the crystal's structure and ground state.", "The magnetic order is undecided, since the lowest states are too close to rank with confidence.", "The gap depends on the order: in r²SCAN+U and on the same k-points, another state, with opposed spins and no net moment, has a gap that is 0.39 eV wider."]}, "run_times": {"this_property": ["r²SCAN+U single point with band energies, 6 runs (16 atoms, 240 k-points, spin-polarised): from 27 s (bands at 63 k-points) to 60 s (bands at 320 k-points) on 16 vCPUs (AMD EPYC), summing to 4.0 min.", "BoltzTraP2, band interpolation and Boltzmann transport (16 atoms, 6 bands, 408 irreducible k-points): 13 s on 4 vCPUs (AMD EPYC).", "Together these used 65 vCPU-minutes."]}}